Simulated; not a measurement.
{"reaction": "AsMe2(SiH3) → AsMe2 + SiH3", "what": "Loss of SiH3 from dimethyl(silyl)arsine as a radical, in the gas", "ligands": {"Me": "methyl", "SiH3": "silyl"}, "about": "Each species is calculated as one uncharged molecule in vacuum, in its lowest form found, whatever its form in a real solid, liquid or vapour. Molecules are chosen to fill series, and some have never been made.", "series": ["Loss of SiH3 from MMe2(SiH3) as a radical, in the gas", "Loss of X from AsMe2X as a radical, in the gas", "Loss of SiH3 from As(SiH3)Z2 as a radical, in the gas"], "method": {"program": "The DFT code, in Gaussian basis sets, with all electrons and scalar relativity (X2C).", "structures": "Shapes, conformers and spins were searched with the learned potential OrbMol-v2. The lowest few of each spin were then relaxed in PBE0-D3(BJ), which also gave the harmonic vibrations. That used x2c-TZVPPall on C and H, and the energies' basis on other atoms.", "energies": "Single points on those structures, each with a search for lower electronic states, in x2c-TZVPPall (quadruple zeta from K on) with added diffuse functions, and with no counterpoise correction. Open shells are unrestricted, and so is a singlet where that lowers it. Each species has the spin that is lowest in ωB97M-V, which is the main method. ωB97M(2) is a double hybrid.", "CCSD(T)": "On restricted Hartree–Fock orbitals, in x2c-TZVPPall, plus MP2's change on going to x2c-QZVPPall with added diffuse functions. Hf to Hg instead have cc-pwCVTZ-PP and cc-pwCVQZ-PP, with core potentials. The valence is correlated, with any shells just under it, and the rest is frozen. It isn't extrapolated to a complete basis.", "thermal_terms": "An ideal gas at 1 bar, of rigid rotors with PBE0-D3(BJ)'s unscaled harmonic vibrations. The entropy of modes under about 100 cm⁻¹ is damped by Grimme's formula. Only one conformer counts, so entropies and free energies of floppy molecules are rough. All the methods share these terms, and the spin–orbit shift.", "charges_and_bond_orders": "Intrinsic charges and spin populations come from the DFT code's own form of intrinsic atomic orbitals, and bond orders are Wiberg–Mayer indices in similar orbitals.", "spin_orbit_coupling": "Only degenerate radicals' first-order lowering is counted, from their PBE0 orbitals, or for a free atom from the DFT code's built-in PBE atom."}, "check_against_measurements": "On 36 measured main-group bond enthalpies (nearly all to H, halogens or alkyls, and none of them to Ga or In), ωB97M-V is off by a mean of 10 kJ/mol (3.1%), and passes the marks that were set beforehand. Its changes between like molecules are 18% off, and 40 of the 40 clear ones have the right sign. The other methods' mean errors are PBE0-D3(BJ) 4.7% on 39, r²SCAN-D4 5.4% on 39, ωB97M(2) 3.3%, CCSD(T) 3.3% on 38. Cases that the two ωB97M functionals were probably fitted to don't count for those.", "check_of_the_search": "Of 139 random reactions that were searched again, with 2.5 times the effort and other random starts, 0 of 263 species and 2 of 32 saddles came out over 4 kJ/mol lower. The largest fall in a barrier was 41 kJ/mol (13%). The reaction enthalpies moved by a mean of 0.1 kJ/mol (0.04%). That leaves out 1 whose repeat hadn't ended.", "products_less_reactants": {"enthalpy_at_298_K_kJ_per_mol": {"ωB97M-V": 263.4, "PBE0-D3(BJ)": 259.1, "r²SCAN-D4": 247.4, "ωB97M(2)": 269.0, "CCSD(T)": 263.3}, "agreement": "The 5 values agree on its sign. They span 22 kJ/mol, or 8% of ωB97M-V's.", "its_parts_kJ_per_mol": {"ωB97M-V electronic energy": 273.9, "spin–orbit shift": 0.0, "PBE0-D3(BJ) zero-point energy": -13.6, "heating to 298 K": 3.1}, "PBE0-D3(BJ)_entropy_at_298_K_J_per_mol_K": 159, "ωB97M-V_Gibbs_energy_at_1_bar_kJ_per_mol": {"298 K": 216, "500 K": 184, "700 K": 152}, "D3(BJ)_dispersion's_part_of_PBE0's_value_kJ_per_mol": 10.6}, "the_broken_bond_in_PBE0-D3(BJ)": {"ligand": "SiH3", "distances_Å": {"As–Si": 2.357}, "bond_order": 0.99, "relaxed_force_constant_N_per_m": 165, "ligand's_intrinsic_charge_e": 0.04, "ligand's_Bader_charge_e": 0.36, "electronic_energy_to_part_the_unrelaxed_fragments_kJ_per_mol": 272, "their_relaxation_afterwards_kJ_per_mol": {"the rest": -2, "the ligand": -1}}, "ceilings_on_the_rate": {"method": "A rough ceiling, as no path was searched: the equilibrium constant, times the rate at which the two products would rejoin if every collision of hard spheres 5 Å across did so, and at most kT/h. A barrier to rejoining, a change of spin or the need to line up makes the real rate lower, perhaps by powers of ten. It's the forward rate alone, in the high-pressure limit, so a small molecule at a reactor's pressure can be far slower, and a surface far faster. The rates aren't checked against measurements, and an error of 10 kJ/mol changes one 8-fold at 300 °C. The methods share their entropies, whose error can be tenfold too, and isn't in the spread.", "200 °C": {"log10_of_the_rate_per_s": {"ωB97M-V": -10.9, "PBE0-D3(BJ)": -10.4, "r²SCAN-D4": -9.1, "ωB97M(2)": -11.5, "CCSD(T)": -10.9}, "spread_across_methods_in_powers_of_ten": 2.4, "in_ωB97M-V": {"set_by": "the products' parting", "ΔH_kJ_per_mol": 262, "log10_of_the_prefactor_of_exp(−ΔH/RT)_per_s": 18.1}}, "300 °C": {"log10_of_the_rate_per_s": {"ωB97M-V": -5.8, "PBE0-D3(BJ)": -5.5, "r²SCAN-D4": -4.4, "ωB97M(2)": -6.4, "CCSD(T)": -5.8}, "spread_across_methods_in_powers_of_ten": 2.0, "in_ωB97M-V": {"set_by": "the products' parting", "ΔH_kJ_per_mol": 261, "log10_of_the_prefactor_of_exp(−ΔH/RT)_per_s": 17.9}}, "400 °C": {"log10_of_the_rate_per_s": {"ωB97M-V": -2.3, "PBE0-D3(BJ)": -2.0, "r²SCAN-D4": -1.1, "ωB97M(2)": -2.8, "CCSD(T)": -2.3}, "spread_across_methods_in_powers_of_ten": 1.7, "in_ωB97M-V": {"set_by": "the products' parting", "ΔH_kJ_per_mol": 260, "log10_of_the_prefactor_of_exp(−ΔH/RT)_per_s": 17.8}}}, "species": [{"species": "AsMe2(SiH3)", "name": "dimethyl(silyl)arsine", "formula": "C2H9AsSi", "spin": "singlet", "starts_relaxed": {"by the learned potential": 16, "by DFT, until clearly higher": 1}, "in_PBE0-D3(BJ)": {"bonds_to_the_centre": [{"ligand": "Me", "count": 2, "distances_Å": {"As–C": 1.974}, "bond_order": 0.98, "relaxed_force_constant_N_per_m": 236, "ligand's_intrinsic_charge_e": -0.16}, {"ligand": "SiH3", "count": 1, "distances_Å": {"As–Si": 2.357}, "bond_order": 0.99, "relaxed_force_constant_N_per_m": 165, "ligand's_intrinsic_charge_e": 0.04}], "angles_degrees": {"C–As–C": [97], "C–As–Si": [96]}, "centre's_charge_e": {"intrinsic": 0.29, "Bader": 0.18}, "dipole_moment_D": 1.07, "highest_filled_level_eV": -6.71, "orbital_gap_eV": 6.46, "zero_point_energy_kJ_per_mol": 259.6, "entropy_at_298_K_J_per_mol_K": 367, "strongest_harmonic_infrared_bands_[cm⁻¹,km/mol]": [[855, 198], [884, 121], [937, 76], [2185, 86], [2211, 194]], "atoms_Å": "As 0.000 0.000 0.000; C 0.705 0.301 -1.819; H 0.610 1.342 -2.127; H 1.758 0.017 -1.825; H 0.169 -0.337 -2.521; C 0.904 1.521 0.876; H 1.963 1.279 0.966; H 0.492 1.656 1.876; H 0.791 2.444 0.308; Si -2.042 1.122 -0.359; H -2.753 1.314 0.933; H -2.911 0.325 -1.266; H -1.810 2.459 -0.977"}}, {"species": "AsMe2", "name": "dimethylarsenic", "formula": "C2H6As", "spin": "doublet", "⟨S²⟩_in_ωB97M-V": 0.753, "starts_relaxed": {"by the learned potential": 16, "by DFT, until clearly higher": 1}, "in_PBE0-D3(BJ)": {"bonds_to_the_centre": [{"ligand": "Me", "count": 2, "distances_Å": {"As–C": 1.963}, "bond_order": 1.01, "relaxed_force_constant_N_per_m": 243, "ligand's_intrinsic_charge_e": -0.17}], "angles_degrees": {"C–As–C": [96]}, "centre's_charge_e": {"intrinsic": 0.34, "Bader": 0.58}, "centre's_intrinsic_spin_population": 0.99, "dipole_moment_D": 1.13, "highest_filled_level_eV": -5.79, "orbital_gap_eV": 3.56, "zero_point_energy_kJ_per_mol": 190.6, "entropy_at_298_K_J_per_mol_K": 309, "strongest_harmonic_infrared_bands_[cm⁻¹,km/mol]": [[589, 31], [912, 22], [1459, 19], [3046, 22], [3156, 14]], "atoms_Å": "As 0.000 0.000 0.000; C 1.621 -0.310 -1.063; H 2.457 0.257 -0.650; H 1.878 -1.371 -1.050; H 1.450 0.003 -2.092; C 0.733 -0.680 1.690; H -0.020 -0.608 2.472; H 1.035 -1.723 1.577; H 1.607 -0.094 1.979"}}, {"species": "SiH3", "name": "silyl radical", "formula": "H3Si", "smiles": "[SiH3]", "spin": "doublet", "⟨S²⟩_in_ωB97M-V": 0.751}], "run_times": ["search over shapes, conformers and spins, with the learned potential OrbMol-v2, 3 runs (4 to 13 atoms): 11 to 42 s each on 4 vCPUs (AMD EPYC, Intel Xeon).", "PBE0-D3(BJ) relaxations and vibrations, in the DFT code, 3 runs (4 to 13 atoms): 9 to 133 s each on 4 vCPUs (AMD EPYC).", "single points in four functionals, with PBE0's charges and bond orders, in the DFT code, 3 runs (4 to 13 atoms): 11 to 65 s each on 4 vCPUs (AMD EPYC).", "CCSD(T) in a triple-zeta basis, and MP2 in a quadruple-zeta one, in the DFT code (13 atoms): 37 s on 16 vCPUs (AMD EPYC).", "CCSD(T) in a triple-zeta basis, and MP2 in a quadruple-zeta one, in the DFT code (9 atoms): 69 s on 8 vCPUs (AMD EPYC).", "CCSD(T) in a triple-zeta basis, and MP2 in a quadruple-zeta one, in the DFT code (4 atoms): 4 s on 4 vCPUs (AMD EPYC).", "PBE0-D3(BJ) single points of the two unrelaxed fragments, in the DFT code (9 atoms): 3 s on 4 vCPUs (AMD EPYC)."]}